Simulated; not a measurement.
{"formula": "Ba3Fe2TiO9", "space_group": "P-3m1", "property": "Bader charges", "method": {"name": "r²SCAN+U (U = 2.5 eV on Fe and 1.4 eV on Ti), with Bader's analysis of the density", "program": "our DFT code", "known_error": "In our tests on over 100 crystals, our DFT code's and VASP's mean charges of an element differed by 0.01 e in the median, and by about 0.3 e at most, in perchlorates, where our DFT code's match a calculation with all the electrons."}, "notes": ["Sites are numbered by element in the order of the structure's list, and are given only where an element's atoms differ by 0.05 e or more.", "A Bader charge is not an oxidation state: in a salt it's usually smaller, and in an alloy it also counts how the atoms share the space.", "Our own script averages the atoms' charges, and gives any maximum of the density on a bond between two like atoms of a non-metal or metalloid to those atoms.", "The remaining notes are on the crystal's structure and ground state.", "In our tests on oxides, the gap in r²SCAN with a U missed measured ones by 0.5 eV on average, and was about as often too wide as too narrow.", "r²SCAN+U can choose the wrong magnetic order, or give one to a crystal that really has none."], "structure": {"cell": {"a": 5.699, "c": 13.916}, "sites": [["Ba", "2c", 0, 0, 0.2451], ["Ba", "2d", "1/3", "2/3", 0.0888], ["Ba", "2d", "1/3", "2/3", 0.4049], ["Fe", "1a", 0, 0, 0], ["Fe", "1b", 0, 0, 0.5], ["Fe", "2d", "1/3", "2/3", 0.8442], ["Ti", "2d", "1/3", "2/3", 0.6506], ["O", "6i", 0.1709, 0.8291, 0.9185], ["O", "6i", 0.1684, 0.8316, 0.5841], ["O", "6i", 0.4801, 0.5199, 0.7571]], "relaxed_in": "r²SCAN+U (U = 2.5 eV on Fe and 1.4 eV on Ti)", "starting_structure": "a calculated one from the Materials Project"}, "values": {"mean_charges_e": {"Ba": 1.6, "Fe": 1.94, "Ti": 2.31, "O": -1.22}, "charges_of_unlike_sites_e": {"O1": -1.19, "O2": -1.31, "O3": -1.17}, "mean_basin_volumes_Å3": {"Ba": 21.2, "Fe": 7.0, "Ti": 6.8, "O": 12.4}}, "ground_state": {"method": "r²SCAN+U", "program": "our DFT code", "energy_above_hull_meV_per_atom": 15, "magnetic_order": "ferrimagnetic"}, "notes_on_the_results": {"notes": ["The remaining notes are on the crystal's structure and ground state.", "Another structure of this formula, one from the Materials Project in space group P6_3mc, lies 5 meV per atom below the crystal."]}, "run_times": {"this_property": ["Our DFT code, r²SCAN+U single point with Bader charges (30 atoms, 144 k-points, spin-polarised): 48 s on 16 vCPUs (AMD EPYC)."]}}